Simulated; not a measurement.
{"formula": "Sr2CoTiO6", "space_group": "Fm-3m", "property": "band gap and magnetic moments under pressure", "method": {"name": "r²SCAN+U (U = 2.3 eV on Co and 1.4 eV on Ti), from cells of slightly less and more volume with the shape and atoms relaxed, at 0 K", "program": "dft", "known_error": "In our tests of r²SCAN on nine mostly stiff crystals without moments, the gap's dE/d ln V was on average 1.0 eV from the measured one and its dE/dP 7 meV per GPa, though a soft crystal's error per GPa can be many times that, and those tests say nothing of a magnet's slopes."}, "notes": ["The remaining notes are on the crystal's structure and ground state.", "In our tests on oxides, the gap in r²SCAN with a U missed measured ones by 0.5 eV on average, and was about as often too wide as too narrow.", "r²SCAN+U can choose the wrong magnetic order, or give one to a crystal that really has none."], "caution": "Some of these results are doubtful; see the notes after them.", "values": {"gap_slope_with_pressure_meV_per_GPa": -4.0, "gap_slope_with_log_volume_eV": 0.74, "least_direct_gap_slope_with_log_volume_eV": 0.74, "log_moment_slope_with_log_volume": 1.88, "hydrostatic_bulk_modulus_GPa": 185}, "structure": {"cell": {"a": 7.657}, "sites": [["Sr", "8c", 0.25, 0.25, 0.25], ["Co", "4a", 0, 0, 0], ["Ti", "4b", 0.5, 0.5, 0.5], ["O", "24e", 0.2455, 0, 0]], "relaxed_in": "r²SCAN+U (U = 2.3 eV on Co and 1.4 eV on Ti)", "starting_structure": "a calculated one from the Alexandria database"}, "ground_state": {"method": "r²SCAN+U", "program": "dft", "energy_above_hull_meV_per_atom": 39, "band_gap_eV": 0.95, "magnetic_order": "antiferromagnetic"}, "notes_on_the_results": {"notes": ["With 2% less and more volume (steps of 0.02 in ln V), and the shape and atoms relaxed, in the same magnetic order, the pressure changes by +3.87 and −3.51 GPa, which is a bulk modulus of 185 GPa.", "The r²SCAN+U gap changes by −15 meV when squeezed and by +14 meV when stretched, so dE/d ln V is 0.74 eV and dE/dP is −4.0 meV per GPa.", "The gap stays direct, so the least direct gap has nearly the same slope.", "The integral of the spin density's size, which is 0.14 μB per atom, changes by −3.41% when squeezed and by +4.11% when stretched, so d ln m/d ln V is 1.88.", "A slope of under 1 eV in the volume is within the method's error, so even its sign is unsure."]}, "run_times": {"this_property": ["r²SCAN+U relaxation in a fixed cell, 9 runs (20 atoms, 192 k-points, spin-polarised, 3 steps): 36 to 67 s each on 16 vCPUs (AMD EPYC), summing to 6.6 min.", "r²SCAN+U single point with band energies, 3 runs (20 atoms, 192 k-points, spin-polarised): from 25 s (bands at 50 k-points) to 33 s (bands at 61 k-points) on 16 vCPUs (AMD EPYC), summing to 88 s.", "Together these used 2.1 vCPU-hours."]}}